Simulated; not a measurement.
{"formula": "LaNiPdAl", "space_group": "P6_3mc", "property": "Bader charges", "method": {"name": "r²SCAN, with Bader's analysis of the density", "program": "our DFT code", "known_error": "In our tests on over 100 crystals, our DFT code's and VASP's mean charges of an element differed by 0.01 e in the median, and by about 0.3 e at most, in perchlorates, where our DFT code's match a calculation with all the electrons."}, "notes": ["A Bader charge is not an oxidation state: in a salt it's usually smaller, and in an alloy it also counts how the atoms share the space.", "Our own script averages the atoms' charges, and gives any maximum of the density on a bond between two like atoms of a non-metal or metalloid to those atoms.", "Electrons between the atoms, as in an electride, count as an atom's unless the density has a maximum there."], "structure": {"cell": {"a": 4.297, "c": 9.879}, "sites": [["La", "2b", "1/3", "2/3", 0], ["Ni", "2b", "1/3", "2/3", 0.302], ["Pd", "2b", "1/3", "2/3", 0.6949], ["Al", "2a", 0, 0, 0.2592]], "relaxed_in": "r²SCAN", "starting_structure": "a calculated one from the Open Quantum Materials Database"}, "values": {"mean_charges_e": {"La": 1.48, "Ni": -1.16, "Pd": -1.65, "Al": 1.33}, "mean_basin_volumes_Å3": {"La": 22.8, "Ni": 19.9, "Pd": 25.0, "Al": 11.3}}, "ground_state": {"method": "r²SCAN", "program": "our DFT code", "energy_above_hull_meV_per_atom": 85, "magnetic_order": "none"}, "run_times": {"this_property": ["Our DFT code, r²SCAN single point with Bader charges (8 atoms, 720 k-points): 19 s on 4 vCPUs (AMD EPYC)."]}}